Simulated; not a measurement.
{"formula": "CrNb2Te4", "space_group": "C2/m", "property": "relaxed structure and formation energy", "method": {"name": "r²SCAN", "program": "dft", "known_error": "On magnetic metals in our tests, it missed measured formation enthalpies by 0.08 eV per atom and volumes by 2% on average. Its competing phases and elements may have used any of our builds. Put on one zero, their energies agreed within 0.13 meV per atom in nine of ten, but about one magnetic run in fifty ended in another state."}, "notes": ["A learned potential took the relaxation's first steps, and DFT finished it. No distortion of lower symmetry was looked for, except any that an order of spins or orbitals brings, so the crystal may be unstable against one.", "The values with spin–orbit coupling rest on a further run, with no atom moved and the spins started along c. All the others leave it out.", "The hull is built from a list of measured and predicted phases of these elements, in the same method. Most of those were relaxed by a learned potential and then loosely by DFT, which in a few left the potential's cell as it was.", "In our tests the cohesive energies of 22 transition metals missed by 0.4 eV per atom on average, and a compound carries its elements' errors in proportion.", "The states at the Fermi level are averaged over about 0.1 eV.", "A label such as Te1 counts that element's sites, in the structure's order.", "The formation energy is relative to antiferromagnetic bcc Cr, bcc Nb and trigonal Te.", "Our list of phases has no other structure of this formula, so none was compared.", "r²SCAN can give a metal moments that are too large, or that the real one lacks, and can choose the wrong order."], "structure": {"cell": {"a": 14.862, "b": 3.741, "c": 6.822, "beta": 115.45}, "sites": [["Cr", "2a", 0, 0, 0], ["Nb", "4i", 0.2558, 0, 0.3279], ["Te", "4i", 0.1007, 0, 0.4479], ["Te", "4i", 0.36, 0, 0.0205]], "relaxed_in": "r²SCAN", "before_relaxation": {"source": "a calculated one from the Alexandria database", "space_group": "C2/m", "cell": {"a": 14.759, "b": 3.734, "c": 6.834, "beta": 115.68}, "sites": [["Cr", "2a", 0, 0, 0], ["Nb", "4i", 0.2559, 0, 0.3255], ["Te", "4i", 0.0986, 0, 0.4434], ["Te", "4i", 0.3605, 0, 0.0244]]}}, "values": {"formation_energy_eV_per_atom": -0.511, "energy_above_hull_meV_per_atom": 15, "cohesive_energy_eV_per_atom": 4.14, "band_gap_eV": 0.0, "states_at_fermi_level_per_eV_per_atom": 0.3, "unenhanced_sommerfeld_coefficient_mJ_per_K2_per_mol_of_atoms": 0.71, "density_g_per_cm3": 7.26, "volume_Å3_per_atom": 24.46, "magnetic_order": "antiferromagnetic", "kind_of_order_is_decided_in_this_method": true, "net_moment_μB_per_formula_unit": 0.0, "formation_energy_with_spin_orbit_eV_per_atom": -0.504, "band_gap_with_spin_orbit_eV": 0.0, "states_at_fermi_level_with_spin_orbit_per_eV_per_atom": 0.27, "dimensions_of_bonding": 3, "is_polar": false, "nearest_neighbours_Å": {"Nb–Te": 2.75, "Cr–Te": 2.77}, "neighbours": {"Cr": "6 Te (2 at 2.77 and 4 at 2.85 Å) [CrTe₆ octahedron, angles 82 to 98°]", "Nb": "6 Te at 2.75 to 3.10 Å and 2 Nb at 3.06 Å [NbTe₆ octahedron, uneven bonds, angles 75 to 112°]", "Te1": "3 Nb (2 at 2.75 and 1 at 2.76 Å) and 1 Cr at 2.77 Å", "Te2": "2 Cr at 2.85 Å and 3 Nb (2 at 2.93 and 1 at 3.10 Å)"}, "shortest_distances_of_other_pairs_Å": {"Cr–Nb": 3.49, "Cr–Cr": 3.74}, "lowest_mixture_of_other_formulas": [{"formula": "Nb3Te4", "space_group": "P6_3/m", "share_of_atoms": 0.667, "formation_energy_eV_per_atom": -0.559, "structure_is_from": "the Materials Project"}, {"formula": "Cr3Te4", "space_group": "C2/m", "share_of_atoms": 0.333, "formation_energy_eV_per_atom": -0.462, "structure_is_from": "the Materials Project"}], "energy_above_that_mixture_meV_per_atom": 15}, "notes_on_the_results": {"notes": ["Through its 6 Te, Cr shares faces with 2 Nb, edges with 2 Cr, and corners with 12 Nb. Through its 6 Te, Nb shares a face with 1 Cr, edges with 6 Nb, and corners with 6 Cr.", "The relaxed crystal is itself among the listed phases, one built by analogy."]}, "run_times": {"relaxation_and_ground_state": ["The learned potential PET-OMat, first guess at the structure, which DFT may not use (7 atoms): 9 s on 4 vCPUs (AMD EPYC).", "r²SCAN single point (7 atoms, 60 k-points, spin-polarised): 11 s on 4 vCPUs (AMD EPYC).", "r²SCAN single point, 12 runs (spin-polarised): from 9 s (7 atoms, 288 k-points, light settings) to 24 s (14 atoms, 320 k-points) on 16 vCPUs, summing to 3.2 min.", "r²SCAN relaxation, 2 runs (spin-polarised): 24 s (7 atoms, 240 k-points, 7 steps) and 25 s (14 atoms, 144 k-points, 5 steps) on 16 vCPUs (AMD EPYC).", "r²SCAN single point with band energies (14 atoms, 320 k-points, bands at 232 k-points, spin-polarised): 52 s on 16 vCPUs (AMD EPYC).", "r²SCAN single point with density of states (14 atoms, 64 k-points, 512-point k-mesh for the density of states, spin-polarised): 30 s on 16 vCPUs (AMD EPYC).", "r²SCAN+SOC single point with density of states (14 atoms, 64 k-points, 512-point k-mesh for the density of states): 93 s on 16 vCPUs (Intel Xeon).", "Together these used 1.9 vCPU-hours."]}}